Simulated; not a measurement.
{"title": "C₂H₅* → C₂H₅(g), at a surface Ga atom on GaP(001)-2×4 with mixed dimers", "sort": "desorption of a radical", "process": "epitaxy on GaP from the vapour, or its doping, pretreatment or contamination", "equation": "C₂H₅* → C₂H₅(g)", "surface": "GaP(001)-2×4 with mixed dimers: one Ga–P dimer on a whole layer of paired Ga atoms. It is clean but for the reacting site. The site is the two atoms of one dimer (Ga and P), of which the first bears C₂H₅ and the second nothing. The step takes place at the first of those two atoms. In the equation, * marks a group on the surface.", "series": [{"series": "desorption of a radical, as the reaction changes (crystal: GaP; face: (001)-2×4 with mixed dimers; cover of the other sites: none; other atom's group: nothing; at a surface Ga atom)", "what_changes": "the reaction", "here": "C₂H₅* → C₂H₅(g)"}, {"series": "desorption of a radical, as the crystal changes (reaction: C₂H₅* → C₂H₅(g); face: (001)-2×4 with mixed dimers; cover of the other sites: none; other atom's group: nothing)", "what_changes": "the crystal", "here": "GaP, at a surface Ga atom"}, {"series": "desorption of a radical, as the face changes (reaction: C₂H₅* → C₂H₅(g); crystal: GaP; cover of the other sites: none; other atom's group: nothing; at a surface Ga atom)", "what_changes": "the face", "here": "(001)-2×4 with mixed dimers"}], "method": {"slab": "The slab has 7 atomic layers, and was built at the bulk's r²SCAN+rVV10 lattice constants. Its lowest two layers are held, as is the underside's ending of H on three dangling bonds in four. The top's reconstruction and cover were chosen, and weren't tested against others. For this record DFT relaxed all but the 56 held atoms of the slab's 131 (Ga₅₀P₅₀C₂H₂₉), in a periodic cell of 15.38 by 15.38 Å at 90° (2.36 nm²) that is 25 Å high.", "dft": "Plane-wave PAW DFT in our DFT code, with a cutoff of 510 eV (around which the plane waves fade out), the single k-point (0.25, 0.25), Gaussian smearing of 0.02 eV and a dipole correction. Each gas is one molecule in a box, at the same cutoff. Structures were converged on r²SCAN+rVV10's own forces, to 0.03 eV/Å unless a doubt says otherwise, by our optimiser, in which a learned potential only chooses the next point. Each energy is then a single point with a search for lower electronic states, magnetic ones included. The values in HSE06-D3(BJ), rev-vdW-DF2, RPBE and ωB97M-V are such single points on r²SCAN+rVV10's structures, and not those methods' own minima or saddles. RPBE has no dispersion term, so can put a state that dispersion binds, as it does a large adsorbed molecule, far too high.", "search": "Where a state's sites or forms were searched, that was done with the potential PET-MAD (PET-MAD-S 1.6, learned from r²SCAN without spin), with D3(BJ) added. DFT relaxed the lowest few, and its lowest is given, passing over any that were seen to have split or swapped atoms. A lower form may exist.", "warnings": "The optimiser's points go through the program's interface for dynamics, which can warn of a trajectory's energy whenever the search jumps to an unrelated structure. A real change of electronic state at a given structure shows against its single point, and is then listed as a doubt."}, "known_errors": ["Too few measurements were found to check this sort of step. Against the measured barrier to methyl's desorption from GaAs(001), whose face and coverage needn't be ours, r²SCAN+rVV10 was 0.37 eV too low (19% of its size). On the same structures the error was 0.26 eV (13%) in HSE06-D3(BJ), 0.36 eV (18%) in rev-vdW-DF2, 0.74 eV (38%) in RPBE.", "On our structures, mostly of non-metals, VASP's single points repeated 133 of r²SCAN+rVV10's barriers to 0.008 eV on average (1% of their mean size), and 159 reaction energies to 0.012 eV (1%). A finer k-mesh moved such values by under 0.01 eV on average (under 1%), and by 0.17 eV at most.", "Energies are electronic ones, extrapolated to no smearing, with no zero-point, thermal or entropy terms and no spin–orbit coupling. They hold for this slab and coverage, and the slab's size wasn't varied for this case."], "values": [{"quantity": "desorption energy", "definition": "The energy that it takes to break the Ga–C bond and carry the radical to the gas, with the surface relaxed before and after. No path between the two was calculated.", "eV": {"r²SCAN+rVV10": 1.18, "HSE06-D3(BJ)": 1.21, "rev-vdW-DF2": 1.25, "RPBE": 0.86}, "agreement": "The slab's 3 methods with dispersion agree on the sign, and span 0.07 eV, or 6% of r²SCAN+rVV10's value. RPBE, without dispersion, has the same sign as r²SCAN+rVV10."}], "states": {"about": "All of these are r²SCAN+rVV10's, unless a key names another method. An atom's number is its place in the cell, and a bonded neighbour is any atom within about 1.3 times the sum of the covalent radii, which at a saddle can be a mere contact. Atoms' moments are Hirshfeld's. A slab's gap and edges are those of the whole thin slab at its k-points, surface states and underside included, so they aren't the material's own. Those points omit Γ, so they can overstate even the slab's gap, and serve only to compare states. Where a molecule has no bound empty level, its LUMO is a state of its box. The dipole is the whole cell's, and is positive where its positive end is on top.", "each": [{"state": "the surface before", "formula": "Ga₅₀P₅₀C₂H₂₉", "forms_relaxed_by_dft": 2, "bonded_neighbours_Å": {"Ga2": "C125 1.98, P3 2.50, Ga10 2.52, Ga11 2.53", "C125": "H130 1.09, H131 1.09, C126 1.53, Ga2 1.98"}, "bader_charges_e": {"Ga2": 0.67, "C125": -0.32}, "moments_muB": {"cell": 1.0, "P3": 0.61}, "gap_eV": {"r²SCAN+rVV10": 0.6, "HSE06-D3(BJ)": 1.01}, "band_edges_from_the_vacuum_eV": {"r²SCAN+rVV10": {"highest_filled": -4.88, "lowest_empty": -4.28}, "HSE06-D3(BJ)": {"highest_filled": -5.05, "lowest_empty": -4.04}}, "dipole_e_Å": -0.3, "positions_Å": "Ga2 7.74 6.46 15.27; P3 7.74 8.92 14.82; Ga10 5.76 5.81 13.85; Ga11 9.73 5.84 13.84; C125 7.86 6.21 17.23; C126 9.12 6.83 17.82; H130 6.96 6.63 17.69; H131 7.83 5.13 17.41"}, {"state": "the surface after", "formula": "Ga₅₀P₅₀H₂₄", "forms_relaxed_by_dft": 2, "bonded_neighbours_Å": {"Ga2": "P3 2.37, Ga11 2.51, Ga10 2.51"}, "bader_charges_e": {"Ga2": 0.42}, "gap_eV": {"r²SCAN+rVV10": 1.48, "HSE06-D3(BJ)": 1.94}, "band_edges_from_the_vacuum_eV": {"r²SCAN+rVV10": {"highest_filled": -4.89, "lowest_empty": -3.41}, "HSE06-D3(BJ)": {"highest_filled": -5.05, "lowest_empty": -3.11}}, "dipole_e_Å": -0.3, "positions_Å": "Ga2 7.75 6.79 14.72; P3 7.75 9.13 15.11; Ga10 5.62 5.82 13.80; Ga11 9.88 5.84 13.79"}, {"state": "C₂H₅ in the gas", "formula": "C₂H₅", "bonded_neighbours_Å": {"C1": "H6 1.08, H7 1.08, C2 1.48"}, "bader_charges_e": {"C1": -0.07}, "moments_muB": {"molecule": 1.0, "C1": 0.74}, "homo_lumo_gap_eV": {"r²SCAN+rVV10": 3.42, "HSE06-D3(BJ)": 4.01}}]}, "run_times": ["relaxations with the learned potential PET-MAD and D3(BJ), 2 runs (124 to 131 atoms): 48 to 96 s each on 8 vCPUs (Intel Xeon).", "r²SCAN+rVV10 relaxation in our DFT code, with the learned potential PET-MAD choosing the steps, 4 runs (124 to 131 atoms): 104 to 1,456 s each on 16 vCPUs (AMD EPYC, Intel Xeon 6975P-C, Intel Xeon Platinum 8259CL).", "r²SCAN+rVV10 single point in our DFT code, with a search for lower electronic states, 4 runs (124 to 131 atoms): 132 to 305 s each on 16 vCPUs (AMD EPYC, Intel Xeon, Intel Xeon 6975P-C).", "rev-vdW-DF2 single point in our DFT code, with a search for lower electronic states, 2 runs (124 to 131 atoms): 208 to 260 s each on 16 vCPUs (Intel Xeon).", "RPBE single point in our DFT code, with a search for lower electronic states, 2 runs (124 to 131 atoms): 66 to 265 s each on 16 vCPUs (AMD EPYC, Intel Xeon Platinum 8488C).", "HSE06-D3(BJ) single point in our DFT code, with a search for lower electronic states (131 atoms): 954 s on 32 vCPUs (Intel Xeon).", "HSE06-D3(BJ) single point in our DFT code, with a search for lower electronic states (124 atoms): 825 s on 16 vCPUs (AMD EPYC).", "a run of our DFT code that needed more memory (124 atoms): 1,163 s on 16 vCPUs (AMD EPYC).", "ωB97M-V single point in our DFT code, with a search for lower electronic states (124 atoms): 1,599 s on 32 vCPUs (AMD EPYC).", "r²SCAN+rVV10 relaxation of a molecule in our DFT code, with the learned potential PET-MAD choosing the steps (7 atoms): 41 s on 8 vCPUs (AMD EPYC).", "r²SCAN+rVV10 single point of a molecule in our DFT code, with a search for lower electronic states (7 atoms): 25 s on 8 vCPUs (AMD EPYC).", "rev-vdW-DF2 single point of a molecule in our DFT code, with a search for lower electronic states (7 atoms): 16 s on 8 vCPUs (AMD EPYC).", "RPBE single point of a molecule in our DFT code, with a search for lower electronic states (7 atoms): 10 s on 8 vCPUs (AMD EPYC).", "HSE06-D3(BJ) single point of a molecule in our DFT code, with a search for lower electronic states (7 atoms): 13 s on 8 vCPUs (AMD EPYC).", "ωB97M-V single point of a molecule in our DFT code, with a search for lower electronic states (7 atoms): 29 s on 8 vCPUs (AMD EPYC)."]}